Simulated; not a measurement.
{"property": "how strain changes a hop's barrier", "host": "germanium", "formula": "Ge", "defect": "an interstitial Ta", "symbol": "Ta_i", "method": "Plane-wave PAW DFT, in a supercell of 256 sites with one k-point away from Γ, Gaussian smearing of 0.01 eV and no symmetry, at 0 K and without vibrations, dispersion or spin–orbit coupling. The starts are the lowest form and the highest saddle of the lowest path for long-range travel that a search with elastic bands had found in r²SCAN, without strain and with an older build. r²SCAN relaxed the atoms to 0.005 eV/Å without strain, and to 0.01 at each strain of the series. The saddle, to twice those forces, came from a minimum-mode search that tested its curvature and order once but not its ends, and was mostly followed by relaxations across that mode and our own Newton steps along it. HSE06 and PBEsol each moved the atoms again, without strain. Each method has its own lattice and elastic constants, and its cutoff's middle is 450 eV in r²SCAN, 390 eV in HSE06 and 390 eV in PBEsol. Each relaxed cell was searched for lower electronic states, with an open shell's net spin held. A strained one starts from the unstrained structure and magnetic order, so another form may come lower under strain. Dipoles come from the stress less the perfect supercell's, averaged over the defect's own symmetry. Charged formation energies have Kumagai and Oba's correction, with r²SCAN's static permittivity and its slope in the strain. Their dipoles take the band edge's own slope, in place of the program's estimated offset. A barrier is a plain difference of energies.", "known_error": "This kind missed its check against measurements. The main methods missed five measured migration volumes, all small, by 93% of their mean size on average. Only one was in a host with a gap, germanium, where r²SCAN has the right sign but over twice the size. No saddle's anisotropy was checked. A migration volume can depend on the supercell's size, mostly in oxides and Ge. In r²SCAN a larger supercell changed 13 of 77 migration volumes by over 10% and 0.5 Å³, with a median of 19% among those. Ten of them were among the 32 in oxides, and two among the five in Ge.", "definitions": "Strain and stress are positive in tension. The conventional cell's a lies along x and its b in the plane of x and y, and tensors are listed as xx, yy, zz, yz, xz and xy. The elastic dipole is minus the formation energy's slope in the strain, with the atoms' chemical potentials fixed. The relaxation volume is that energy's slope in the pressure, where 1 Å³ is 6.24 meV/GPa. It's the crystal's change of volume at a fixed number of sites. An atom's listed neighbours are only its nearest, and may leave out bonds that are over about a tenth longer. A charged defect's values depend on where its electrons go, and have the Fermi level tied to the valence band's top unless they name the conduction band. Where a strain splits either edge, dipoles and slopes take its mean. Germanium's gap and conduction edge are taken at L, as in the real crystal, though a method can put Γ lower. The barrier is the saddle's energy over the lowest form's, which needn't lie beside it, and leaves out the defect's formation. The migration dipole is the saddle's less the mean over the lowest form's orientations, and a positive migration volume means that pressure raises the barrier. Under biaxial strain the crystal is a film on the named plane with a free face, and under uniaxial stress a bar along the named direction with free sides, both by linear elasticity. Slopes are for the printed orientation under each equivalent plane or direction. The series takes at each sign the one that lowers the energy most, as if the defect could turn, and does so for the form and the saddle separately, so it gives the easiest copy of this hop, which needn't be enough for long-range travel. The barrier's slopes hold only while a strain splits the lowest form's orientations by less than kT.", "notes": ["In this host relaxation volumes, and the slopes that follow from them, depend on the supercell's size. In r²SCAN a larger supercell changed 9 of 13 tested states' relaxation volumes in this host by 12 to 36%.", "This charge needn't be the stable one at a given Fermi level."], "host_crystal": {"space_group": "Fd-3m", "a_b_c_Å": {"r²SCAN": [5.676, 5.676, 5.676], "HSE06": [5.686, 5.686, 5.686], "PBEsol": [5.676, 5.676, 5.676]}, "volume_per_atom_Å3": {"r²SCAN": 22.86, "HSE06": 22.98, "PBEsol": 22.85}, "bulk_modulus_GPa": {"r²SCAN": 72, "HSE06": 72, "PBEsol": 68}, "elastic_constants_in_r²SCAN_GPa": {"C11": 127, "C12": 44, "C44": 67}, "band_gap_eV": {"r²SCAN": 0.43, "HSE06": 0.74, "PBEsol": 0.09}, "gap_under_pressure_meV_per_GPa": {"r²SCAN": 46.5, "HSE06": 50.6, "PBEsol": 44.1}}, "lowest_form": {"charge": 2, "net_spin_μB": 3, "structure_in_r²SCAN": {"point_group_within_0.04_Å": "-43m", "in_words": "One Ta lies between the sites, with 4 Ge at 2.59 Å and 6 Ge at 2.91 Å. The largest moments, in μB, are 1.25 on Ta, 0.12 on Ge, 0.12 on Ge and 0.12 on Ge.", "nearest_atoms_Å": ["Ta 0.00 0.00 0.00", "Ge -1.49 -1.49 1.49", "Ge 1.49 1.49 1.49", "Ge 1.49 -1.49 -1.49", "Ge -1.49 1.49 -1.49", "Ge 0.00 0.00 -2.91", "Ge 0.00 -2.91 0.00", "Ge 2.91 0.00 0.00", "Ge -2.91 0.00 0.00", "Ge 0.00 2.91 0.00", "Ge 0.00 0.00 2.91"]}, "Bader_charges_and_volumes_in_r²SCAN": "Ta +0.99 e and 17.7 Å³", "elastic_dipole_eV": {"r²SCAN": [8.4, 8.4, 8.4, 0.0, 0.0, 0.0], "HSE06": [7.8, 7.8, 7.8, 0.0, 0.0, 0.0], "PBEsol": [7.6, 7.6, 7.6, 0.0, 0.0, 0.0]}, "relaxation_volume_Å3": {"r²SCAN": 18.7, "HSE06": 17.3, "PBEsol": 17.9}, "relaxation_volume_with_the_Fermi_level_at_the_conduction_band_Å3": {"r²SCAN": 33.6, "HSE06": 33.6, "PBEsol": 32.0}}, "saddle": {"charge": 2, "net_spin_μB": 3, "structure_in_r²SCAN": {"point_group_within_0.04_Å": "-3m", "in_words": "One Ta lies between the sites, with 6 Ge at 2.57 Å. The largest moments, in μB, are 1.57 on Ta.", "nearest_atoms_Å": ["Ta 0.00 0.00 0.00", "Ge 2.36 0.73 -0.73", "Ge 0.73 -0.73 -2.36", "Ge -0.73 -2.36 -0.73", "Ge -0.73 0.73 2.36", "Ge -2.36 -0.73 0.73", "Ge 0.73 2.36 0.73"]}, "Bader_charges_and_volumes_in_r²SCAN": "Ta +0.88 e and 19.2 Å³", "elastic_dipole_eV": {"r²SCAN": [15.0, 15.0, 15.0, -0.9, 0.9, -0.9], "HSE06": [14.5, 14.5, 14.5, -0.8, 0.8, -0.8], "PBEsol": [14.2, 14.2, 14.2, -1.3, 1.3, -1.3]}, "relaxation_volume_Å3": {"r²SCAN": 33.4, "HSE06": 32.2, "PBEsol": 33.3}, "relaxation_volume_with_the_Fermi_level_at_the_conduction_band_Å3": {"r²SCAN": 48.3, "HSE06": 48.5, "PBEsol": 47.5}}, "hop": {"largest_moves_between_its_ends": "Ta by (-1.4, 1.4, -1.4) Å", "barrier_eV": {"r²SCAN": 1.31, "HSE06": 1.36, "PBEsol": 1.34}, "migration_dipole_eV": {"r²SCAN": [6.6, 6.6, 6.6, -0.9, 0.9, -0.9], "HSE06": [6.7, 6.7, 6.7, -0.8, 0.8, -0.8], "PBEsol": [6.6, 6.6, 6.6, -1.3, 1.3, -1.3]}, "migration_volume_Å3": {"r²SCAN": 14.7, "HSE06": 14.9, "PBEsol": 15.4}, "slopes_of_the_barrier": {"meV_per_%_of_biaxial_strain": {"(0 0 1), (0 1 0), (1 0 0)": {"r²SCAN": -86, "HSE06": -88, "PBEsol": -76}}, "meV_per_%_of_strain_under_uniaxial_stress": {"[1 1 0], [1 0 -1], [0 1 1]": {"r²SCAN": -33, "HSE06": -35, "PBEsol": -24}, "[1 -1 0], [1 0 1], [0 1 -1]": {"r²SCAN": -51, "HSE06": -51, "PBEsol": -50}}}, "classical_rates_with_an_assumed_prefactor_of_1e13_per_s": {"at_400_°C": {"log10_of_hops_per_s": {"r²SCAN": 3.2, "HSE06": 2.8, "PBEsol": 3.0}, "factor_at_1_GPa_of_pressure": {"r²SCAN": 0.21, "HSE06": 0.2, "PBEsol": 0.19}, "range_of_the_methods_in_decades": 0.3}}}, "agreement_of_the_methods": "Each of the defect's volumes and slopes has 3 methods. Of the 8 that aren't close to zero, they agree on every sign, and their range is a median 5% of the largest size.", "series_in_r²SCAN": {"hydrostatic_pressure": {"volume_change_%": [-1.5, 0.0, 1.5], "pressure_GPa": [1.12, 0.0, -1.04], "lowest_form": {"mean_distance_from_Ta_to_its_4_nearest_Ge_Å": [2.58, 2.587, 2.594]}, "saddle": {"mean_distance_from_Ta_to_its_6_nearest_Ge_Å": [2.566, 2.574, 2.582]}, "barrier_eV": [1.413, 1.313, 1.216]}, "biaxial_strain_on_(0 0 1)_unless_another_is_named": {"strain_%": [-2.0, -1.0, 0.0, 1.0, 2.0], "stress_GPa": [-3.03, -1.46, 0.0, 1.35, 2.52], "volume_change_per_unit_strain": 1.3, "lowest_form": {"mean_distance_from_Ta_to_its_4_nearest_Ge_Å": [2.574, 2.581, 2.587, 2.593, 2.599]}, "saddle": {"mean_distance_from_Ta_to_its_6_nearest_Ge_Å": [2.56, 2.567, 2.574, 2.581, 2.589]}, "barrier_eV": [1.468, 1.395, 1.313, 1.224, 1.128]}, "uniaxial_stress_along_[1 1 0]_unless_another_is_named": {"strain_%": [-1.0, 0.0, 1.0], "stress_GPa": [-1.42, 0.0, 1.34], "volume_change_per_unit_strain": 0.64, "lowest_form": {"mean_distance_from_Ta_to_its_4_nearest_Ge_Å": [2.584, 2.587, 2.59]}, "saddle": {"direction": ["[1 1 0]", null, "[1 -1 0]"], "mean_distance_from_Ta_to_its_6_nearest_Ge_Å": [2.568, 2.574, 2.575]}, "barrier_eV": [1.344, 1.313, 1.258]}}, "run_times": ["r²SCAN relaxation and search for lower states of the perfect supercell, in the DFT code (256 atoms): 252 s on 32 vCPUs (AMD EPYC).", "r²SCAN relaxation and search for lower states, in the DFT code (257 atoms): 1,083 s on 32 vCPUs (Intel Xeon).", "r²SCAN relaxations and searches for lower states under strain of the perfect supercell, in the DFT code, 4 runs (256 atoms): 372 to 753 s each on 32 vCPUs (AMD EPYC).", "r²SCAN relaxations and searches for lower states under strain, in the DFT code (257 atoms): 7,002 s on 32 vCPUs (Intel Xeon).", "r²SCAN saddle search and search for lower states, in the DFT code (257 atoms): 9,522 s on 32 vCPUs (Intel Xeon).", "r²SCAN saddle searches and searches for lower states under strain, in the DFT code (257 atoms): 10,281 s on 32 vCPUs (Intel Xeon).", "HSE06 relaxation and search for lower states of the perfect supercell, in the DFT code (256 atoms): 84 s on one H200.", "HSE06 relaxation and search for lower states, in the DFT code (257 atoms): 98 s on one H100.", "HSE06 saddle search and search for lower states, in the DFT code (257 atoms): 108 s on one H100.", "PBEsol relaxation and search for lower states of the perfect supercell, in the DFT code (256 atoms): 150 s on 32 vCPUs (AMD EPYC).", "PBEsol relaxation and search for lower states, in the DFT code (257 atoms): 550 s on 32 vCPUs (Intel Xeon).", "PBEsol saddle search and search for lower states, in the DFT code (257 atoms): 667 s on 32 vCPUs (AMD EPYC 9755)."]}